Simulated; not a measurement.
{"formula": "HfNb2C2", "space_group": "Immm", "property": "surface energy and work function", "of": {"face": "(1 0 3)", "termination": "Nb, with HfC2 at 0.13 Å beneath it as cut"}, "method": {"name": "r²SCAN on a slab", "program": "dft", "known_error": "In our r²SCAN tests, work functions were 0.2 eV too low on average and up to 0.7 (37 faces of 16 crystals), and five elements' mean surface energies within 21% of measurement; compounds' are untested."}, "notes": ["The surface stress is rough: in our test on one face of a metal, it went from 0.8 to 1.9 N/m with the mesh and the thickness.", "The cut breaks 19.9 Hf–Nb (3.11 to 3.27 Å), 13.3 Nb–Nb (3.00 to 3.22 Å), 6.6 Hf–C (2.29 Å), 6.6 Nb–C (2.18 Å) and 3.3 Hf–Hf (3.22 Å) bonds per nm², for the two new faces together.", "The slab is bare and stoichiometric. A learned potential (PET-OMat) chose its cut and starting positions, from which r²SCAN relaxed it. A reconstruction may have been missed, and no other thickness was tried.", "The values leave out spin–orbit coupling."], "values": {"surface_energy_J_per_m2": 2.19, "work_function_eV": 3.85, "tensile_surface_stress_averaged_over_directions_N_per_m": 3.1, "outer_atoms_move_out_from_slab_middle_A": {"Nb": -0.2}}, "structure": {"cell": {"a": 3.224, "b": 4.368, "c": 9.864}, "sites": [["Hf", "2a", 0, 0, 0], ["Nb", "4i", 0, 0, 0.3148], ["C", "4j", 0.5, 0, 0.1655]], "relaxed_in": "r²SCAN", "starting_structure": "a calculated one from the Alexandria database", "slab": {"atoms": 30, "thickness_A": 13.8, "surface_cell": {"a": 4.37, "b": 7.24, "gamma": 107.5}}}, "ground_state": {"method": "r²SCAN", "program": "dft", "energy_above_hull_meV_per_atom": 45, "magnetic_order": "none"}, "run_times": {"this_property": ["The learned potential PET-OMat, first guess at the structure, which DFT may not use (5 atoms): 11 s on 4 vCPUs (AMD EPYC).", "The learned potential PET-OMat, screening and relaxations of candidate slabs, 3 runs (at most 112 atoms): from 27 s (1 face) to 2.5 min (14 faces) on 16 vCPUs (AMD EPYC), summing to 3.4 min.", "r²SCAN relaxation in a fixed cell (30 atoms, 45 k-points, cell with vacuum, 6 steps): 38 s on 16 vCPUs (AMD EPYC).", "r²SCAN single point, 2 runs: 38 s (10 atoms, 1,638 k-points) and 74 s (30 atoms, 104 k-points, cell with vacuum) on 16 vCPUs (Intel Xeon).", "r²SCAN single point, 2 runs (5 atoms): 43 s (2,890 k-points) and 96 s (3,016 k-points) on 4 vCPUs (Intel Xeon).", "r²SCAN relaxation in a fixed cell, 3 runs (cell with vacuum): from 18 s (15 atoms, 108 k-points, 5 steps) to 49 s (20 atoms, 84 k-points, 6 steps) on 16 vCPUs (Intel Xeon), summing to 1.8 min.", "r²SCAN single point, 3 runs (cell with vacuum): from 53 s (15 atoms, 221 k-points) to 67 s (20 atoms, 170 k-points) on 16 vCPUs (Intel Xeon), summing to 3.1 min.", "r²SCAN single point (5 atoms, 3,094 k-points): 2.6 min on 4 vCPUs (Intel Xeon).", "Together these used 3.2 vCPU-hours.", "These runs were for 4 cuts of its faces together."]}}